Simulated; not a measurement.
{"title": "A matched pair for the selective deposition of Mo: MoCl₅, with PhNMe₂ as the inhibitor, on Mo(110) and on SiO₂", "precursor": "MoCl₅ [molybdenum pentachloride]", "inhibitor": "PhNMe₂ [N,N-dimethylaniline]", "co-reactant": "H₂ [hydrogen]", "series": ["Selective deposition: MoCl₅ [molybdenum pentachloride], after each inhibitor, on two surfaces. The first is bare Mo(110), and the second is amorphous SiO₂ with 4.1 OH per nm²"], "method": "Plane-wave PAW DFT, on periodic slabs. Learned potentials quenched any glass and proposed the poses and paths, and r²SCAN+rVV10 refined the lowest, so it gives the structures, bond lengths and charges. The other functionals' energies are single points on those structures, with hybrids only where the slab has a gap. A lower pose or path may exist, and only a few sorts of first reaction were searched. On a layer those were up to three sorts at what is left of the surface, and one attack on the inhibitor.", "known_errors": "Such calculations failed our test of whether they predict a measured selectivity. A kinetic rule, which we fixed beforehand, turned their energies into a call of growth on one surface, on the other, or with no selectivity. It was right for 22 of 50 published cases (44%), where always saying “no selectivity” is right for 25. Of the 25 selective cases it got 6 and had 3 backwards, and it called 9 of the other 25 selective. Where all the functionals agreed it was right for 19 of 38. On 24 further cases it got 11, as does that same guess. This tests the slabs, the energies and that rule together, and says nothing of any one energy's accuracy. The simpler comparisons of rates that are given here weren't tested themselves, and neither they nor the methods' agreement should be read as a forecast of whether or where a film grows. Each surface is one small, ideal patch, which is taken to stay as it is. A rate is that of the most reactive site that was found, however scarce, so a face with few such sites can seem as reactive as one with many. Steps, grain boundaries, dirt, later reactions, the precursor's decomposition in the gas and the growth of nuclei are left out, so a ratio of first steps' rates isn't a film's selectivity. This method's transition states missed our check against measurements: r²SCAN+rVV10 put 18 of 19, mostly of small molecules on silicon and metals, lower against the gas than experiments do, and was off by 0.38 eV on average (76% of their mean size, or 3.7 decades in a rate at 250 °C), and rev-vdW-DF2 by 0.30 eV (59%). A second check judged r²SCAN+rVV10's mean errors by pass marks that we fixed beforehand. Its measurements are mostly of small molecules, and its desorptions mostly of weakly bound ones, near 200 K. The 55 free-energy barriers to desorption from metals were 22% off, mostly too high, which passes, but is no better than guessing one value for all (rev-vdW-DF2 was 30% off, mostly too low, and misses). Without Au and Ag r²SCAN+rVV10's error is 32%, which would miss. The 31 on bare oxides and graphite were 18% off, which passes (rev-vdW-DF2 was 29% off, and misses). The 20 prefactors of desorption were 1.5 decades off, mostly too high, which only just passes, but is no better than guessing one value for all. The 16 free-energy barriers to a first reaction on metals were 26% off, mostly too low, which misses (rev-vdW-DF2 was 26% off, mostly too low, and misses). The 14 free-energy barriers to a layer's decomposition on metals were 51% off, mostly too high, which misses, and is no better than guessing one value for all (rev-vdW-DF2 was 50% off, and misses). The worst was four times too high, in a perfect layer that left its fragments no free site, and 3 more layers gave no value. The 10 chances that a precursor reacts at a collision were 4.2 decades off, too high in 8, which misses, and is no better than guessing one value for all (rev-vdW-DF2 was 4.0 decades off, too high in 8, and misses). About half of those references are our estimates from the dose that saturates a face, whereas the calculation is for its best site. The 12 chances that H₂ or CH₄ reacts at a collision with a metal were 1.6 decades off, too high in 12, which passes (rev-vdW-DF2 was 1.0 decades off, too high in 10, and passes). The 43 full layers' densities were 27% off, which misses. On metals the outcome was right for 42 of 43 molecules that react on heating, and 18 of 27 that leave whole, which misses. Another 5 of its slowest cases hadn't ended. No rate was checked for a precursor of Mo, Ru or Hf, on a native oxide, or for any precursor on a layer. The SiO₂ slab isn't in its lowest form. The values here count from the slab as it was prepared, unless they say otherwise.", "definitions": "Energies are electronic ones, in eV, with no zero-point term. A binding energy, a top and a reaction energy count from the surface and the molecule apart, and are negative where they lie lower. A reaction's top is its highest saddle, or what stands in for one, and its products may lie higher still. Its barrier is that top above the whole molecule's bound state, as it's given. No barrier was searched between that state and the gas or a path's start, so the desorption barrier is taken as the binding's size. A reaction's values are those of the site where its path was followed, and its product may lie lower at another. A table of the fastest reaction's rates takes each method's own fastest at each temperature. But on a layer each reaction's way in from the gas was followed too, and gives the top where it's the harder step. A layer's loss counts from the intact layer, with any co-reactant apart. It's that of one of the better-held molecules, so a weaker one may go sooner, and the last ones later. A method that has no value for it is given r²SCAN+rVV10's in the fates. Those and the uptakes are a freshly dosed layer's, before any co-reactant. A star marks what is bound to the surface, and ·H a molecule or ligand that has taken up a hydrogen.", "rates": {"about": "Rates are by transition-state theory, from each named method's energies on r²SCAN+rVV10's structures, with a value for each temperature. The spread is the range of the methods' logarithms. rev-vdW-DF2 and optB88-vdW are close kin, so their agreement shows little. Gases are ideal, with their translation, rigid rotation, symmetry number and spin. Calculated vibrations are r²SCAN+rVV10's harmonic ones, of the whole molecule and of the surface's light atoms that it engages. A small imaginary one counts as real, and any under 50 cm⁻¹ is raised to that. Vibrations from the clean face are r²SCAN+rVV10's harmonic ones for the same sort of state without the inhibitor, so they leave out any entropy that crowding takes. Estimated vibrations come from a rule of ours, which turns a gas's rigid motions into soft vibrations and is fitted to calculated ones, so their prefactors are only typical ones. On 919 calculated states, most of them outside that fit, it misses the free energy's thermal part by 12% on average (about 13-fold in a rate at 280 °C), and by far more with bulky ligands, so it's shifted to match a like calculated state where there is one. Every site is taken to cover 0.2 nm², to match the calculated one, to ignore its neighbours and to trap each molecule that strikes it while it's empty. Desorption follows from that by detailed balance. “At once” marks a constant over kT/h, about 10¹³ s⁻¹, where this theory fails and no spread is given. A reaction's rate is how fast an unreacted site is converted for good, if that were its only reaction. A product can fall back until its by-product leaves, or until a further step uses it up, which is assumed to take a second. Only the time that a site spends unreacted is counted, so a rate can exceed that step's. A reaction with no barrier, whose product lies below the bound molecule, is taken straight from the gas, with no wait as that molecule, so its rate is an upper limit. A layer's group that leaves as a molecule counts as lost only once it's in the gas. An H atom that splits off an arriving molecule on a metal is assumed not to return. The rate includes the wait for a molecule, so it can't exceed the collisions, and methods that all reach that limit may still differ on the barrier. Tunnelling, other conformers and a weakly bound molecule's free gliding are left out, so the spread isn't the whole error. These are single steps on an ideal face, and not rates of growth.", "celsius": [250, 400, 550], "pressures_Pa": {"precursor": 10, "inhibitor": 100, "co-reactant": 100}}, "surfaces": {"Mo(110)": {"is": "bare Mo(110)", "work_function_eV": {"r²SCAN+rVV10": 4.74}}, "SiO₂": {"is": "amorphous SiO₂ with 4.1 OH per nm²", "note": "This is one patch of 1.5 nm² of one glass, whose sites differ from each other and from other patches'. It has strained small rings, and hollows about 5 Å deep.", "slab's_band_edges_from_the_vacuum_eV": {"r²SCAN+rVV10": {"highest_filled": -8.15, "lowest_empty": -1.93}, "HSE06-D3(BJ)": {"highest_filled": -9.09, "lowest_empty": -1.75}}}}, "precursor_on_the_clean_surfaces": {"Mo(110)": {"doubts": ["Some of these results are doubtful; see the notes after them."], "whole_molecule": {"shortest_distances_Å": {"its Mo to the face's Mo": 2.58, "its Cl to the face's Mo": 2.41}, "its_most_stretched_bond": "Mo–Cl, by 16%", "bader_charge_of_the_bound_molecule_e": -1.8, "binding_energy_eV": {"r²SCAN+rVV10": -6.78, "rev-vdW-DF2": -6.31, "optB88-vdW": -6.23, "spread": "0.55 eV (8%)"}, "vibrations": "calculated", "desorption": {"log10_prefactor_per_second_at_400_C": 17.4, "log10_rate_constant_per_second": {"r²SCAN+rVV10": [-46.6, -32.3, -23.3], "rev-vdW-DF2": [-42.0, -28.8, -20.4], "optB88-vdW": [-41.3, -28.2, -19.9], "spread": [5.3, 4.1, 3.4]}}}, "fastest_reaction_by_r²SCAN+rVV10_at_400_C": {"equation": "MoCl₅ → MoCl₄* + Cl*", "doubts": ["Some of these results are doubtful; see the notes after them."], "sort": "scission of its Mo–Cl bond", "bader_charge_of_the_gas's_atoms_at_its_end_e": -2.19, "reaction_energy_eV": {"r²SCAN+rVV10": -7.56, "rev-vdW-DF2": -6.98, "optB88-vdW": -6.85, "spread": "0.71 eV (9%)"}, "vibrations": "calculated", "notes_on_the_results": {"doubts": ["No barrier was found on the path to its product, so its rate is an upper limit."]}}, "log10_rate_of_the_fastest_reaction_per_site_per_second": {"r²SCAN+rVV10": [4.1, 4.1, 4.0], "rev-vdW-DF2": [4.1, 4.1, 4.0], "optB88-vdW": [4.1, 4.1, 4.0], "spread": [0.0, 0.0, 0.0]}, "notes_on_the_results": {"doubts": ["The search for poses also met a reacted state (MoCl₅ → MoCl₃* + Cl* + Cl*) at about -7.7 eV in r²SCAN+rVV10, below the bound molecule and every product on the surface that is given. No path to it is given, so the molecule may be held more firmly than these values and rates suggest."]}}, "SiO₂": {"cell": "1.45 nm², 101 atoms before the gas, 1×1 k-points and 540 eV", "whole_molecule": {"shortest_distances_Å": {"its Mo to the face's O": 2.28, "its Cl to the face's H": 2.11}, "bader_charge_of_the_bound_molecule_e": -0.04, "binding_energy_eV": {"r²SCAN+rVV10": -1.08, "rev-vdW-DF2": -0.9, "optB88-vdW": -1.18, "HSE06-D3(BJ)": -1.15, "spread": "0.28 eV (26%)"}, "vibrations": "calculated", "desorption": {"log10_prefactor_per_second_at_400_C": 17.6, "log10_rate_constant_per_second": {"r²SCAN+rVV10": [8.3, 10.4, 11.7], "rev-vdW-DF2": [10.0, 11.7, 12.8], "optB88-vdW": [7.4, 9.7, 11.1], "HSE06-D3(BJ)": [7.6, 9.9, 11.3], "spread": [2.6, 2.0, 1.7]}}}, "fastest_reaction_by_r²SCAN+rVV10_at_400_C": {"equation": "O–H* + MoCl₅ → O–MoCl₄* + HCl", "doubts": ["Some of these results are doubtful; see the notes after them."], "sort": "exchange of its Cl with the face's O–H", "lengths_at_its_top_Å": {"O–H, parting": 1.83, "H–Cl, forming": 1.31, "Mo–O, forming": 1.96}, "barrier_eV": {"r²SCAN+rVV10": 0.66, "rev-vdW-DF2": 0.6, "optB88-vdW": 0.56, "HSE06-D3(BJ)": 0.64, "spread": "0.10 eV (15%)"}, "top_eV": {"r²SCAN+rVV10": -0.41, "rev-vdW-DF2": -0.31, "optB88-vdW": -0.62, "HSE06-D3(BJ)": -0.51, "spread": "0.31 eV (76%)"}, "reaction_energy_with_the_by_product_in_the_gas_eV": {"r²SCAN+rVV10": -0.2, "rev-vdW-DF2": -0.15, "optB88-vdW": -0.4, "HSE06-D3(BJ)": -0.35, "spread": "0.25 eV (125%)"}, "the_same_with_the_product_settled_to_a_lower_form_which_the_rates_do_not_use_eV": {"r²SCAN+rVV10": -0.67, "rev-vdW-DF2": -0.5, "optB88-vdW": -0.65, "HSE06-D3(BJ)": -0.72, "spread": "0.22 eV (33%)"}, "desorption_barrier_of_the_by_product_eV": {"r²SCAN+rVV10": 0.34, "rev-vdW-DF2": 0.31, "optB88-vdW": 0.4, "HSE06-D3(BJ)": 0.37, "spread": "0.09 eV (26%)"}, "vibrations": "calculated", "log10_prefactor_per_second_at_400_C": 13.3, "notes_on_the_results": {"doubts": ["Another proposed path, which might be lower, came to nothing in DFT."]}}, "log10_rate_of_the_fastest_reaction_per_site_per_second": {"r²SCAN+rVV10": [3.1, 2.3, 1.8], "rev-vdW-DF2": [2.2, 1.6, 1.2], "optB88-vdW": [4.1, 3.7, 3.1], "HSE06-D3(BJ)": [3.8, 3.0, 2.4], "spread": [1.9, 2.1, 1.9]}, "other_reactions": [{"equation": "MoCl₅ → MoCl₄* + Cl*", "no_result": "DFT followed it, but its top, its product or its rate was unsound, so its values are left out. As calculated it wasn't clearly faster than those that are given, though it might be."}]}}, "inhibitor_on_the_clean_surfaces": {"Mo(110)": {"whole_molecule": {"shortest_distances_Å": {"its C to the face's Mo": 2.2, "its N to the face's Mo": 2.35}, "its_most_stretched_bond": "C–C, by 6%", "bader_charge_of_the_bound_molecule_e": -1.02, "binding_energy_eV": {"r²SCAN+rVV10": -3.58, "rev-vdW-DF2": -3.22, "optB88-vdW": -3.03, "spread": "0.55 eV (15%)"}, "vibrations": "calculated", "desorption": {"log10_prefactor_per_second_at_400_C": 19.8, "log10_rate_constant_per_second": {"r²SCAN+rVV10": [-14.5, -6.8, -2.0], "rev-vdW-DF2": [-11.1, -4.2, 0.1], "optB88-vdW": [-9.3, -2.8, 1.3], "spread": [5.2, 4.0, 3.3]}}}, "fastest_reaction_by_r²SCAN+rVV10_at_400_C": {"equation": "PhNMe₂ → C₈H₁₀N* + H*, by C–H scission", "sort": "scission of one of its C–H bonds", "lengths_at_its_top_Å": {"C–H, parting": 1.46}, "bader_charge_of_the_gas's_atoms_at_its_end_e": -1.91, "barrier_eV": {"r²SCAN+rVV10": 0.87, "rev-vdW-DF2": 0.88, "optB88-vdW": 1.0, "spread": "0.13 eV (15%)"}, "top_eV": {"r²SCAN+rVV10": -2.71, "rev-vdW-DF2": -2.34, "optB88-vdW": -2.04, "spread": "0.67 eV (25%)"}, "reaction_energy_eV": {"r²SCAN+rVV10": -4.28, "rev-vdW-DF2": -3.83, "optB88-vdW": -3.53, "spread": "0.75 eV (18%)"}, "vibrations": "calculated", "log10_prefactor_per_second_at_400_C": 13.5}, "log10_rate_of_the_fastest_reaction_per_site_per_second": {"r²SCAN+rVV10": [5.3, 5.3, 5.2], "rev-vdW-DF2": [5.3, 5.3, 5.2], "optB88-vdW": [5.0, 5.3, 5.2], "spread": [0.3, 0.0, 0.0]}}}, "inhibitor_layers": {"Mo(110)": {"form": "a layer of C₈H₁₀N from PhNMe₂, held by C–Mo and N–Mo bonds (PhNMe₂ → C₈H₁₀N* + ½ H₂)", "doubts": ["Some of these results are doubtful; see the notes after them."], "molecules_in_the_cell": 3, "molecules_per_nm2": 2.0, "height_Å": 4.3, "bonds_to_the_face": {"C–Mo": {"for_each_molecule": 12.0, "mean_Å": 2.43}, "N–Mo": {"for_each_molecule": 1.0, "mean_Å": 2.24}}, "share_of_the_face_hidden_from_above": 0.91, "widest_opening_from_above_Å": 1.5, "widest_opening_with_one_missing_Å": 5.2, "energy_of_adding_the_first_eV": {"r²SCAN+rVV10": -3.55, "rev-vdW-DF2": -3.26, "optB88-vdW": -2.99, "spread": "0.56 eV (16%)"}, "loss_by_H₂": {"equation": "C₈H₁₀N* + H₂ → PhNMe₂ + H*", "doubts": ["Some of these results are doubtful; see the notes after them."], "top_eV": {"r²SCAN+rVV10": 0.43, "rev-vdW-DF2": 0.51, "optB88-vdW": 0.59, "spread": "0.16 eV (37%)"}, "note": "In r²SCAN+rVV10 its top is crossed far faster than this, and the rate is set by the escape of what leaves.", "reaction_energy_with_the_by_product_adsorbed_eV": {"r²SCAN+rVV10": -0.57, "rev-vdW-DF2": -0.46, "optB88-vdW": -0.51, "spread": "0.11 eV (19%)"}, "reaction_energy_with_the_by_product_in_the_gas_eV": {"r²SCAN+rVV10": 2.26, "rev-vdW-DF2": 2.03, "optB88-vdW": 1.84, "spread": "0.42 eV (19%)"}, "vibrations": "calculated", "log10_rate_per_molecule_per_second": {"r²SCAN+rVV10": [-17.3, -9.1, -4.8], "rev-vdW-DF2": [-13.3, -6.4, -3.4], "optB88-vdW": [-10.8, -4.9, -2.2], "spread": [6.5, 4.2, 2.6]}, "notes_on_the_results": {"doubts": ["Its path passes through a minimum at -1.44 eV in r²SCAN+rVV10, and its rate includes the wait there, with another state's vibrations standing in for that minimum's.", "The layer is crowded, in that its weakest molecule gains 0.8 eV less than a lone one in r²SCAN+rVV10. Any one molecule's loss can relieve that, so a fast loss may only thin the layer."]}}, "notes_on_the_results": {"doubts": ["The program warned of the cell with 4 molecules (density in vacuum)."]}}, "SiO₂": {"no_layer": "No layer was built, since by r²SCAN+rVV10 the whole molecule leaves within a second even at 100 °C, and no reaction that was found would leave a lasting product within an hour at 1 kPa and up to 400 °C."}}, "precursor_on_a_full_layer": {"Mo(110)": {"cell": "1.54 nm², with 145 atoms in the slab and its layer, 2×2 k-points and a cutoff of 510 eV", "not_searched": ["No further reaction was searched, since in the learned potential the precursor reacts freely with the face itself."], "whole_molecule": {"shortest_distances_Å": {"its Cl to the face's Mo": 2.52}, "height_of_its_Mo_above_the_undisturbed_layer's_highest_heavy_atom_Å": 0.4, "bader_charge_of_the_bound_molecule_e": -1.52, "binding_energy_eV": {"r²SCAN+rVV10": -3.25, "rev-vdW-DF2": -2.36, "optB88-vdW": -2.56, "spread": "0.89 eV (27%)"}, "vibrations": "estimated", "desorption": {"log10_prefactor_per_second_at_400_C": 18.1, "log10_rate_constant_per_second": {"r²SCAN+rVV10": [-11.9, -5.2, -1.0], "rev-vdW-DF2": [-3.4, 1.4, 4.4], "optB88-vdW": [-5.3, -0.1, 3.2], "spread": [8.5, 6.6, 5.4]}}}, "fastest_reaction_by_r²SCAN+rVV10_at_400_C": {"equation": "MoCl₅ → MoCl₄* + Cl*", "doubts": ["Some of these results are doubtful; see the notes after them."], "sort": "scission of its Mo–Cl bond", "reaction_energy_eV": {"r²SCAN+rVV10": -3.0, "rev-vdW-DF2": -2.32, "optB88-vdW": -2.42, "spread": "0.68 eV (23%)"}, "vibrations": "from the clean face and estimated", "notes_on_the_results": {"doubts": ["No barrier was found on the path to its product. By r²SCAN+rVV10 at 400 °C its product mostly falls back, so its rate rests on the assumed further step, and would be higher if that is quicker.", "That nothing hinders its way from the gas is the learned potential's finding alone."]}}, "log10_rate_of_the_fastest_reaction_per_site_per_second": {"r²SCAN+rVV10": [-2.4, -1.9, -1.5], "rev-vdW-DF2": [-0.5, -0.4, -0.8], "optB88-vdW": [-1.3, -1.0, -0.9], "spread": [1.9, 1.5, 0.7]}}}, "precursor_on_a_layer_with_one_molecule_missing": {"Mo(110)": {"cell": "1.54 nm², with 126 atoms in the slab and its layer, 2×2 k-points and a cutoff of 510 eV", "not_searched": ["No further reaction was searched, since in the learned potential the precursor reacts freely with the face itself."], "whole_molecule": {"shortest_distances_Å": {"its Cl to the face's Mo": 2.5, "its Mo to the face's Mo": 2.47}, "height_of_its_Mo_above_the_undisturbed_layer's_highest_heavy_atom_Å": -1.0, "bader_charge_of_the_bound_molecule_e": -1.93, "binding_energy_eV": {"r²SCAN+rVV10": -6.77, "rev-vdW-DF2": -6.14, "optB88-vdW": -6.14, "spread": "0.63 eV (9%)"}, "vibrations": "estimated", "desorption": {"log10_prefactor_per_second_at_400_C": 18.1, "log10_rate_constant_per_second": {"r²SCAN+rVV10": [-45.9, -31.6, -22.6], "rev-vdW-DF2": [-39.8, -26.9, -18.7], "optB88-vdW": [-39.8, -26.9, -18.7], "spread": [6.1, 4.7, 3.9]}}}, "fastest_reaction_by_r²SCAN+rVV10_at_400_C": {"equation": "MoCl₅ → MoCl₄* + Cl*, where the product has changes beyond this equation (1 more Cl parted from the Mo)", "doubts": ["Some of these results are doubtful; see the notes after them."], "sort": "scission of its Mo–Cl bond", "reaction_energy_eV": {"r²SCAN+rVV10": -7.68, "rev-vdW-DF2": -7.12, "optB88-vdW": -7.08, "spread": "0.60 eV (8%)"}, "vibrations": "from the clean face and estimated", "notes_on_the_results": {"doubts": ["No barrier was found on the path to its product, so its rate is an upper limit.", "That nothing hinders its way from the gas is the learned potential's finding alone.", "Other bonds changed too, or an inhibitor was pushed up, and the energies include that."]}}, "log10_rate_of_the_fastest_reaction_per_site_per_second": {"r²SCAN+rVV10": [4.1, 4.1, 4.0], "rev-vdW-DF2": [4.1, 4.1, 4.0], "optB88-vdW": [4.1, 4.1, 4.0], "spread": [0.0, 0.0, 0.0]}, "other_reactions": [{"equation": "MoCl₅ → its products* (Mo–Cl parted)", "doubts": ["Some of these results are doubtful; see the notes after them."], "r²SCAN+rVV10": {"reaction_energy_eV": -7.23}, "notes_on_the_results": {"doubts": ["No barrier was found.", "That nothing hinders its way from the gas is the learned potential's finding alone."]}}]}}, "comparison": {"about": "These are calculated steps on ideal slabs, and no forecast of whether or where a film grows, even where the methods agree. A rule that we built on such steps called 22 of 50 published cases of selective deposition rightly (44%), where always saying “no selectivity” gets 25. What follows comes from the same states as the rates above. The precursor's uptake is how often an empty site gains it for at least a second. Where the bound molecule stays that long, every collision is assumed to count, less any that a calculated saddle before that state turns back. Otherwise it's the collisions times the chance of its likeliest reaction that leaves its central atom there. It has a range where a product can fall back or carry that atom off, or where the whole molecule, if it ignored its neighbours, would fill most sites but leaves within a second, as the further step that uses that state up takes a second or no time. Where r²SCAN+rVV10 has a by-product leave within that second, its calculated exit is the further step, and gives no range. By our own criterion the inhibitor stays where a lone molecule takes the layer's form within 100 s at 100 Pa, and then can't return to the gas within a second. A form that loses an H to a metal, or an acidic one to a bare metallic nitride's N or a metal's adsorbed O (whose hop to the metal is assumed), stays instead unless it's over 0.2 eV uphill in free energy, with that H adsorbed or gone as H₂ at 0.1 Pa, and always where we lack the H's energy. The layer is then taken to be complete, unless heat removes one of its molecules, or takes one over the top of a scission on a metal (other than a β hydrogen's), within a second, which may only thin it, and the precursor then has no rate. Nor has it where a form that wouldn't last crosses such a top, or loses one of two fragments other than H, sooner than it returns to the gas. Otherwise, where no form stays the surface is taken to be clean, though a few molecules may still break there, and where only another form does, whose layer wasn't calculated, the precursor has no rate. A layer is full by our own cut-off on what a further molecule gains, and a missing molecule's site is as it was before the inhibitor came. Further bonds, cross-links and reactions of a molecule's leftover ligands are left out, and only a few sorts of loss were searched. A form that has given off a by-product is assumed not to return, though on a hydroxylated oxide it might, by taking a neighbouring OH's proton.", "the_inhibitor's_fate": {"Mo(110)": {"note": "These leave out its decomposition, which has no calculated rate.", "r²SCAN+rVV10": ["stays unless it decomposes", "stays unless it decomposes", "stays unless it decomposes"], "rev-vdW-DF2": ["stays unless it decomposes", "stays unless it decomposes", "stays unless it decomposes"], "optB88-vdW": ["stays unless it decomposes", "stays unless it decomposes", "stays unless it decomposes"]}, "SiO₂": {"r²SCAN+rVV10": ["doesn't stay", "doesn't stay", "doesn't stay"], "rev-vdW-DF2": ["doesn't stay", "doesn't stay", "doesn't stay"], "optB88-vdW": ["doesn't stay", "doesn't stay", "doesn't stay"], "HSE06-D3(BJ)": ["doesn't stay", "doesn't stay", "doesn't stay"], "ωB97M-V": ["doesn't stay", "doesn't stay", "doesn't stay"]}}, "log10_of_the_precursor's_uptake_on_Mo(110)_over_that_on_SiO₂": {"without the inhibitor": {"r²SCAN+rVV10": [1.0, 1.8, 2.2], "rev-vdW-DF2": [2.0, 2.5, 2.8], "optB88-vdW": [0.0, 0.4, 1.0], "spread": [2.0, 2.1, 1.8]}}, "at_400_C": {"the inhibitor": "By r²SCAN+rVV10, on Mo(110) the inhibitor stays unless it decomposes, and on SiO₂ it doesn't stay. On Mo(110) no rate is given for the layer's loss by heat. The film's own surface is like Mo(110), so in this model further doses of the inhibitor would fare on the film as they do there.", "without the inhibitor": "By r²SCAN+rVV10, on Mo(110) the precursor binds by 6.8 eV and stays, and is assumed to be taken up at every collision, which is an upper limit, as any barrier on its way in is left out. On SiO₂ the precursor is taken up by reacting (O–H* + MoCl₅ → O–MoCl₄* + HCl), at about 10^2 s⁻¹. On SiO₂ that reaction may have an easier way than the one that is given, so the rate may be too low. Its calculated uptake is at least tenfold faster on Mo(110) by r²SCAN+rVV10 and rev-vdW-DF2, but within tenfold on the two by optB88-vdW. It's over 1 s⁻¹ on both by all 3 methods."}}, "run_times": {"about": "Measured hours of all the calculations that this pair draws on, most of which other records share. A card is a GPU.", "programs": ["dft", "dft", "PET-MAD-S 1.6.0", "simple-dftd3 1.7"], "r²SCAN+rVV10": {"core_hours": 1158.15}, "rev-vdW-DF2": {"core_hours": 102.15}, "optB88-vdW": {"core_hours": 90.46}, "HSE06-D3(BJ)": {"core_hours": 1.38, "card_hours": 0.07}, "ωB97M-V": {"card_hours": 0.02}, "searches, and other runs": {"core_hours": 193.59, "card_hours": 0.09}}}